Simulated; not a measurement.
{"formula": "Zn4SeS3", "space_group": "R3m", "property": "electronic permittivity and Born charges", "method": {"name": "HSE06 perturbation theory, with the ions held, on the structure from r²SCAN", "program": "dft", "known_error": "In our tests of HSE06 on 19 crystals without moments, the electronic permittivity was typically 2% from the measured one, and at worst 35% too low."}, "notes": ["Those differ slightly, which adds to the error of any difference between the runs, and can by itself fail a check.", "The indices and the reflectance, at normal incidence, hold well below the gap and above the vibrations, and the polarisability is by Clausius and Mossotti's relation. A single permittivity is a mean over directions, and the single index and the reflectance follow from the mean electronic permittivity. The principal indices are listed lowest first, and the birefringence is their spread.", "Tensors have x along a and y in the plane of a and b, and a Born tensor is that of the atom at its site's listed position, with a row for each direction of the field. An element's sites are numbered in the structure's order.", "The structure's stability wasn't tested in HSE06.", "The remaining notes are on the crystal's structure and ground state.", "The gap in r²SCAN is typically 20 to 30% too narrow, by our tests."], "caution": "Some of these results are doubtful; see the notes after them.", "structure": {"cell": {"a": 3.859, "c": 37.837}, "sites": [["Zn", "3a", 0, 0, 0], ["Zn", "3a", 0, 0, 0.2445], ["Zn", "3a", 0, 0, 0.4963], ["Zn", "3a", 0, 0, 0.748], ["Se", "3a", 0, 0, 0.3092], ["S", "3a", 0, 0, 0.0615], ["S", "3a", 0, 0, 0.558], ["S", "3a", 0, 0, 0.8097]], "relaxed_in": "r²SCAN", "starting_structure": "a calculated one from the Alexandria database"}, "values": {"electronic_permittivity": 5.36, "refractive_index": 2.32, "principal_refractive_indices": [2.312, 2.318, 2.318], "birefringence": 0.006, "reflectance_below_the_gap": 0.158, "electronic_polarisability_Å3_per_formula_unit": 23.0, "electronic_permittivity_tensor": [[5.37, 0, 0], [0, 5.37, 0], [0, 0, 5.35]], "born_charges_e": [{"site": "Zn1", "mean": 1.94, "tensor": [[1.96, 0, 0], [0, 1.96, 0], [0, 0, 1.89]]}, {"site": "Zn2", "mean": 2.02, "tensor": [[2.01, 0, 0], [0, 2.01, 0], [0, 0, 2.03]]}, {"site": "Zn3", "mean": 2.05, "tensor": [[2.04, 0, 0], [0, 2.04, 0], [0, 0, 2.08]]}, {"site": "Zn4", "mean": 2.06, "tensor": [[2.05, 0, 0], [0, 2.05, 0], [0, 0, 2.09]]}, {"site": "Se", "mean": -1.87, "tensor": [[-1.89, 0, 0], [0, -1.89, 0], [0, 0, -1.83]]}, {"site": "S1", "mean": -2.06, "tensor": [[-2.06, 0, 0], [0, -2.06, 0], [0, 0, -2.07]]}, {"site": "S2", "mean": -2.07, "tensor": [[-2.06, 0, 0], [0, -2.06, 0], [0, 0, -2.1]]}, {"site": "S3", "mean": -2.06, "tensor": [[-2.05, 0, 0], [0, -2.05, 0], [0, 0, -2.1]]}]}, "ground_state": {"method": "r²SCAN", "program": "dft", "energy_above_hull_meV_per_atom": 10, "magnetic_order": "none"}, "notes_on_the_results": {"notes": ["The field's k-mesh was a little too coarse. So HSE06's response is corrected by two thirds of the change that r²SCAN shows from that mesh to a converged one, since HSE06's electronic permittivity changed by about that share in our tests. Uncorrected, the mean electronic permittivity is 5.29."]}, "run_times": {"this_property": ["HSE06 single point (8 atoms, 49 k-points): 12 s on 16 vCPUs (AMD EPYC).", "HSE06 DFPT permittivity and Born charges with their ground state (8 atoms, 49 k-points): 9.8 min on 16 vCPUs (AMD EPYC).", "r²SCAN DFPT permittivity and Born charges with their ground state (8 atoms, 49 k-points): 92 s on 4 vCPUs (AMD EPYC).", "r²SCAN DFPT permittivity and Born charges with their ground state (8 atoms, 98 k-points, 392-point k-mesh for the density and further k-points of its own for the field's response): 23 s on 16 vCPUs (AMD EPYC).", "Together these used 2.9 vCPU-hours."]}}